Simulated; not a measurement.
{"material": "amorphous Al₀.₅Ti₀.₅O₁.₅N₀.₁₇ on monolayer MoS₂", "family": "amorphous insulators on monolayer channels", "design": {"channel": "MoS2", "host": "Ti", "guest": "Al", "share": 0.5, "nitrogen": 0.1}, "what": "one periodic stack of amorphous Al₀.₅Ti₀.₅O₁.₅N₀.₁₇ and monolayer MoS₂, with two interfaces", "formula": "Al24Mo12Ti24H8N8O76S24", "method": "A stack is periodic, with one perfect trigonal prismatic sheet of 12 formula units between the two faces of a film of the insulator. The film was melted and quenched alone by the learned potential PET-MAD, with every mass set to 25 u, and four hydrogens on each face, which extra anions balance (two H₂O in an oxide). Restraints kept it within 21 Å, the anions apart, and each hydrogen on an anion near its face. That potential, with D3's dispersion, laid the sheet on the film and set the stack's height. Then r²SCAN+rVV10 relaxed its atoms for up to about eight steps at Γ, and r²SCAN at one other k-point lined up the sheet and the film's middle by the potentials at their atoms. The insulator's edges are medians over 6 cells of the glass alone, which PET-MAD quenched and r²SCAN relaxed. They are from PBE0 with 1/ε∞ of exact exchange, in one snapshot of PET-MAD's zero-point and 300 K vibrations. The sheet is cut from the 2H crystal, as r²SCAN+rVV10 relaxes that. Its edges are the free sheet's in HSE06, each moved as spin–orbit coupling moves r²SCAN's. The code is our DFT code, but for the crystal, the spin–orbit shifts and the glass's ε∞, which are VASP's.", "check_against_measurements": {"summary": "This method failed its check, against 20 barriers for holes by photoemission on MoS₂ and WS₂ of one or more layers. A change of insulator was 1.31 eV off (root mean square), where 0.5 was allowed and predicting no change gives 1.28. The values were 1.0 eV off, and the worst, one each of TiO₂ and ZnO, 2.5 eV. Three changes of channel on silica were 0.95 eV off, against 0.57. Six conduction edges by internal photoemission were from 0.4 eV too low to 1.4 eV too high. These figures are from before hydrogen was tethered to the anions in the melt. The channel's gap, which the barrier for electrons subtracts, is unchecked, as are the density, the permittivity and the bonds.", "properties": {}}, "caveats": ["The barriers rest on the dipoles of the film's faces, which the potential and the assumed amount of hydrogen set, and the standard errors leave that out. The potential feels no long-range field, and nothing keeps a film unpolarised. So a stack's barriers are for the film's middle, between faces whose own can differ by 2 eV. An insulator that is grown on a sheet may meet it quite differently, and its screening of the sheet's gap isn't included.", "A stack has a gap if r²SCAN gives it over 0.3 eV at its one k-point. The others are averaged in, and the mean is unsound if they are the majority.", "By our own rule, a cell is partly crystallised if its cations' strongest Bragg peak is over half a perfect crystal's. Glassy ones have 0.15 to 0.4 of it, and some lie between.", "The hybrid's gaps of these glasses can miss those of real films by about 2 eV either way. Silica's is 9.9 eV against a measured 8.9 (Afanas'ev and Stesmans, 2000).", "The quick quench leaves defects in some films, such as molecules of water, or silicon with under four anions."], "against_photoemission": "This very pair wasn't compared. In the check's Al₂O₃ on monolayer MoS₂, the insulator's conduction edge over the channel's valence edge is 0.31 eV above one group's measured value, and the barrier for holes is 0.61 eV below one group's measured value. In the check's Al₂O₃ on multilayer MoS₂, the barrier for holes is within 0.1 eV of the median of 2 series of measurements (whose values span 0.0 eV). In the check's TiO₂ on monolayer MoS₂, the barrier for holes is within 0.1 eV of one group's measured value. In the check's TiO₂ on multilayer MoS₂, the barrier for holes is 2.49 eV above one group's measured value. Those two groups' measurements conflict by about 2.5 eV, once the calculated change with thickness is allowed for. In the check's Al₀.₅₇Hf₀.₄₃O₁.₇₂ on multilayer MoS₂, the barrier for holes is 0.18 eV below one group's measured value. In the check's Al₀.₇₁Hf₀.₂₉O₁.₆₅ on multilayer MoS₂, the barrier for holes is 0.25 eV below one group's measured value. Nitrogen moves the valence edge, and this design may miss by another amount.", "this_stack": {"electron_barrier_ev": 1.026, "hole_barrier_ev": 1.756, "r2scan_gap_at_one_k_point_ev": 1.905}, "mean_of_all_stacks": {"electron_barrier_ev": 1.05, "hole_barrier_ev": 1.733, "percent_with_a_gap": 100.0}, "partly_crystallised": false, "strongest_bragg_peak_of_the_cations": 0.213, "closest_pair_across_without_hydrogen": {"atoms": "S–O", "angstrom": 3.03}, "hydrogens_on_no_anion": 0, "oxygens_with_two_or_more_hydrogens": 0, "quench_ps": 14.4, "structure_from_learned_potential": {"lattice_angstrom": [[11.0, 0.0, 0.0], [-5.5, 9.526, 0.0], [0.0, 0.0, 26.789]], "sites_fractional": [["Mo", 0.1789, 0.6688, 0.0647], ["S", 0.8477, 0.3358, 0.0069], ["S", 0.8447, 0.3345, 0.1229], ["Mo", 0.3451, 0.001, 0.0645], ["S", 0.0121, 0.6683, 0.0068], ["S", 0.0124, 0.6692, 0.1227], ["Mo", 0.1784, 0.1675, 0.0648], ["S", 0.8453, 0.8344, 0.0063], ["S", 0.8442, 0.8354, 0.1223], ["Mo", 0.3457, 0.5017, 0.0646], ["S", 0.0125, 0.1688, 0.0066], ["S", 0.0111, 0.1668, 0.1228], ["Mo", 0.5119, 0.8352, 0.064], ["S", 0.1784, 0.5018, 0.0069], ["S", 0.1795, 0.5025, 0.123], ["Mo", 0.5117, 0.3344, 0.0645], ["S", 0.1777, 0.9997, 0.0072], ["S", 0.1784, 0.0013, 0.1227], ["Mo", 0.6787, 0.6691, 0.0644], ["S", 0.3453, 0.3347, 0.0066], ["S", 0.3456, 0.335, 0.1227], ["Mo", 0.8453, 0.0011, 0.0639], ["S", 0.512, 0.6681, 0.0062], ["S", 0.5122, 0.6689, 0.1222], ["Mo", 0.6789, 0.1687, 0.0639], ["S", 0.3446, 0.8346, 0.0064], ["S", 0.3454, 0.8354, 0.1222], ["Mo", 0.8461, 0.5018, 0.0649], ["S", 0.511, 0.1677, 0.0063], ["S", 0.5122, 0.1681, 0.1223], ["Mo", 0.0109, 0.8343, 0.0648], ["S", 0.6792, 0.5019, 0.0069], ["S", 0.6783, 0.5024, 0.1225], ["Mo", 0.0124, 0.3347, 0.0652], ["S", 0.6787, 0.0019, 0.0057], ["S", 0.6804, 0.0037, 0.121], ["Al", 0.1261, 0.9884, 0.6076], ["O", 0.3366, 0.2616, 0.5135], ["N", 0.9277, 0.9291, 0.3582], ["Ti", 0.9706, 0.9269, 0.71], ["O", 0.286, 0.7419, 0.47], ["Ti", 0.091, 0.2313, 0.7566], ["Al", 0.8247, 0.1435, 0.7031], ["O", 0.0243, 0.7232, 0.4839], ["N", 0.5282, 0.3299, 0.6048], ["O", 0.8173, 0.1351, 0.6363], ["O", 0.59, 0.7845, 0.3225], ["O", 0.2943, 0.3397, 0.7397], ["Al", 0.4518, 0.6318, 0.5959], ["Ti", 0.3014, 0.8812, 0.4106], ["O", 0.4623, 0.5098, 0.4444], ["Al", 0.5927, 0.5093, 0.2916], ["O", 0.7729, 0.825, 0.694], ["O", 0.081, 0.8927, 0.8428], ["O", 0.1199, 0.7898, 0.3002], ["N", 0.4574, 0.5588, 0.8332], ["Al", 0.6331, 0.5131, 0.5831], ["O", 0.2528, 0.3719, 0.3229], ["Ti", 0.9878, 0.1972, 0.5932], ["N", 0.1243, 0.1517, 0.5995], ["O", 0.5495, 0.8256, 0.6131], ["O", 0.0115, 0.8588, 0.6496], ["O", 0.8385, 0.4803, 0.3632], ["O", 0.7325, 0.6455, 0.3274], ["Al", 0.3287, 0.1962, 0.7398], ["Ti", 0.4864, 0.1715, 0.6417], ["O", 0.8198, 0.6341, 0.5763], ["O", 0.5827, 0.5336, 0.5227], ["Al", 0.4991, 0.7343, 0.267], ["Ti", 0.1913, 0.6835, 0.3212], ["O", 0.8889, 0.468, 0.8059], ["O", 0.6829, 0.4281, 0.2713], ["Ti", 0.9786, 0.7315, 0.8112], ["O", 0.9942, 0.2032, 0.3188], ["O", 0.1061, 0.5683, 0.7066], ["O", 0.5359, 0.0412, 0.6165], ["O", 0.3086, 0.0807, 0.6153], ["O", 0.4571, 0.6711, 0.5295], ["O", 0.1648, 0.4318, 0.7895], ["O", 0.5828, 0.6068, 0.6273], ["O", 0.2456, 0.5063, 0.3944], ["Ti", 0.2764, 0.7683, 0.7388], ["Al", 0.246, 0.1298, 0.4671], ["O", 0.0616, 0.368, 0.6233], ["O", 0.5694, 0.5668, 0.7491], ["Al", 0.5526, 0.8652, 0.3756], ["O", 0.1261, 0.7118, 0.3916], ["Ti", 0.0347, 0.4798, 0.7682], ["O", 0.3753, 0.6767, 0.7435], ["O", 0.3208, 0.8401, 0.5582], ["O", 0.6444, 0.1772, 0.8104], ["O", 0.6507, 0.0612, 0.7189], ["O", 0.9581, 0.2152, 0.5249], ["Ti", 0.8439, 0.4335, 0.2906], ["O", 0.3336, 0.1597, 0.8057], ["O", 0.9306, 0.075, 0.7225], ["Ti", 0.3692, 0.5246, 0.7723], ["Al", 0.1003, 0.3775, 0.3554], ["Al", 0.3886, 0.8488, 0.6217], ["Ti", 0.0973, 0.9329, 0.3316], ["Ti", 0.675, 0.9953, 0.5925], ["O", 0.5823, 0.386, 0.8251], ["Ti", 0.9277, 0.2935, 0.4669], ["O", 0.6386, 0.7727, 0.4113], ["O", 0.1529, 0.081, 0.7229], ["Al", 0.7393, 0.7929, 0.354], ["Al", 0.1935, 0.8387, 0.5148], ["O", 0.5094, 0.9499, 0.4268], ["O", 0.1863, 0.3268, 0.2314], ["Ti", 0.3615, 0.4078, 0.3907], ["Ti", 0.3322, 0.2666, 0.5819], ["O", 0.7981, 0.2555, 0.2804], ["O", 0.998, 0.2661, 0.4061], ["O", 0.3821, 0.9266, 0.7736], ["Al", 0.4276, 0.8078, 0.5155], ["O", 0.3006, 0.8445, 0.6764], ["O", 0.3099, 0.6407, 0.275], ["O", 0.3127, 0.6486, 0.6225], ["O", 0.4851, 0.5582, 0.2589], ["Al", 0.6184, 0.5587, 0.814], ["O", 0.9448, 0.2984, 0.7369], ["Ti", 0.9535, 0.5949, 0.4259], ["Al", 0.6556, 0.0548, 0.4639], ["O", 0.2452, 0.9858, 0.3761], ["Al", 0.2004, 0.5528, 0.4535], ["Al", 0.297, 0.474, 0.2645], ["O", 0.0786, 0.1488, 0.8126], ["O", 0.7426, 0.349, 0.9045], ["N", 0.5707, 0.8686, 0.2221], ["O", 0.9624, 0.8012, 0.7521], ["O", 0.8356, 0.9898, 0.5701], ["O", 0.965, 0.5465, 0.2418], ["O", 0.2222, 0.4451, 0.4935], ["O", 0.0654, 0.0508, 0.4794], ["Al", 0.9186, 0.748, 0.5271], ["O", 0.8122, 0.8088, 0.5004], ["Al", 0.3877, 0.4721, 0.5099], ["O", 0.2819, 0.9842, 0.4718], ["Ti", 0.6564, 0.6534, 0.4635], ["O", 0.7955, 0.6575, 0.8302], ["O", 0.1523, 0.0695, 0.2874], ["Ti", 0.8948, 0.0795, 0.3749], ["Al", 0.9245, 0.6754, 0.6321], ["Al", 0.1336, 0.2152, 0.282], ["O", 0.5973, 0.9671, 0.5222], ["O", 0.0822, 0.8759, 0.5556], ["O", 0.7428, 0.2357, 0.4663], ["O", 0.3561, 0.4438, 0.5799], ["Al", 0.1738, 0.0773, 0.8442], ["O", 0.0611, 0.4939, 0.3232], ["O", 0.2383, 0.1564, 0.9006], ["Ti", 0.902, 0.0108, 0.5026], ["N", 0.4745, 0.19, 0.7114], ["O", 0.0385, 0.6219, 0.6115], ["O", 0.5208, 0.4273, 0.353], ["O", 0.7928, 0.5841, 0.676], ["O", 0.8133, 0.0443, 0.4508], ["Al", 0.7024, 0.5152, 0.3751], ["Ti", 0.6714, 0.642, 0.6906], ["O", 0.7189, 0.022, 0.3611], ["N", 0.7664, 0.5935, 0.4357], ["N", 0.0071, 0.4838, 0.4569], ["Ti", 0.7189, 0.3483, 0.8375], ["Ti", 0.5347, 0.0908, 0.7556], ["O", 0.1217, 0.6836, 0.7868], ["Ti", 0.1283, 0.5463, 0.6406], ["O", 0.3699, 0.812, 0.356], ["O", 0.2769, 0.237, 0.4138], ["H", 0.9393, 0.5957, 0.2182], ["H", 0.5168, 0.8686, 0.1918], ["H", 0.8628, 0.2226, 0.2892], ["H", 0.6422, 0.9687, 0.231], ["H", 0.1861, 0.1157, 0.9305], ["H", 0.4166, 0.546, 0.8678], ["H", 0.6982, 0.3815, 0.9276], ["H", 0.4173, 0.2385, 0.8217]]}, "structure_after_r2scan": {"lattice_angstrom": [[11.0, 0.0, 0.0], [-5.5, 9.526, 0.0], [0.0, 0.0, 26.789]], "sites_fractional": [["Mo", 0.208, 0.6822, 0.0719], ["S", 0.8763, 0.3501, 0.0137], ["S", 0.8744, 0.3486, 0.1305], ["Mo", 0.375, 0.0161, 0.0718], ["S", 0.0412, 0.6821, 0.0138], ["S", 0.0414, 0.6828, 0.1302], ["Mo", 0.2081, 0.183, 0.0721], ["S", 0.8749, 0.8486, 0.0133], ["S", 0.8746, 0.8499, 0.1301], ["Mo", 0.375, 0.5159, 0.072], ["S", 0.0424, 0.1836, 0.0133], ["S", 0.04, 0.1809, 0.13], ["Mo", 0.542, 0.8499, 0.0715], ["S", 0.2081, 0.5155, 0.0138], ["S", 0.2083, 0.5159, 0.1305], ["Mo", 0.5413, 0.3494, 0.072], ["S", 0.2078, 0.0158, 0.0141], ["S", 0.2082, 0.0161, 0.1303], ["Mo", 0.7081, 0.6827, 0.0719], ["S", 0.3748, 0.3494, 0.0137], ["S", 0.3751, 0.3493, 0.1304], ["Mo", 0.8752, 0.0161, 0.0711], ["S", 0.5414, 0.6824, 0.0135], ["S", 0.5417, 0.6835, 0.13], ["Mo", 0.7088, 0.1834, 0.0714], ["S", 0.3744, 0.8491, 0.0134], ["S", 0.3748, 0.8493, 0.1297], ["Mo", 0.8748, 0.5156, 0.0721], ["S", 0.5412, 0.1831, 0.0135], ["S", 0.542, 0.1825, 0.1301], ["Mo", 0.0411, 0.8491, 0.072], ["S", 0.7083, 0.5159, 0.0138], ["S", 0.7079, 0.5161, 0.1304], ["Mo", 0.0415, 0.3489, 0.0723], ["S", 0.7084, 0.0166, 0.0128], ["S", 0.7098, 0.0175, 0.1291], ["Al", 0.1141, 0.9859, 0.6055], ["O", 0.3296, 0.255, 0.5114], ["N", 0.9301, 0.9283, 0.3605], ["Ti", 0.9573, 0.926, 0.7081], ["O", 0.2837, 0.7347, 0.4644], ["Ti", 0.0799, 0.2259, 0.7549], ["Al", 0.8123, 0.1362, 0.7015], ["O", 0.0133, 0.7071, 0.4868], ["N", 0.5199, 0.3241, 0.604], ["O", 0.8078, 0.1246, 0.6347], ["O", 0.5526, 0.744, 0.3243], ["O", 0.2854, 0.3391, 0.739], ["Al", 0.4436, 0.6261, 0.5932], ["Ti", 0.2893, 0.8782, 0.405], ["O", 0.4567, 0.4979, 0.4427], ["Al", 0.5993, 0.5249, 0.2877], ["O", 0.7617, 0.8174, 0.6921], ["O", 0.0748, 0.8954, 0.8421], ["O", 0.1162, 0.797, 0.2963], ["N", 0.4526, 0.5596, 0.8314], ["Al", 0.6247, 0.5079, 0.5822], ["O", 0.2504, 0.3688, 0.3185], ["Ti", 0.9757, 0.1934, 0.5892], ["N", 0.1145, 0.1503, 0.5963], ["O", 0.5401, 0.8211, 0.6093], ["O", 0.0001, 0.858, 0.6475], ["O", 0.8312, 0.484, 0.3606], ["O", 0.7333, 0.6599, 0.3261], ["Al", 0.3166, 0.1941, 0.7382], ["Ti", 0.4748, 0.1644, 0.6402], ["O", 0.8111, 0.6309, 0.5765], ["O", 0.576, 0.5269, 0.5216], ["Al", 0.4864, 0.7299, 0.265], ["Ti", 0.1743, 0.6714, 0.3077], ["O", 0.8718, 0.439, 0.8044], ["O", 0.7006, 0.4533, 0.2667], ["Ti", 0.9757, 0.7371, 0.8092], ["O", 0.9904, 0.2005, 0.3161], ["O", 0.0969, 0.5627, 0.7041], ["O", 0.5244, 0.0352, 0.6128], ["O", 0.2964, 0.0777, 0.614], ["O", 0.4525, 0.6658, 0.5267], ["O", 0.1559, 0.4297, 0.7882], ["O", 0.5734, 0.6019, 0.6257], ["O", 0.2468, 0.4953, 0.3933], ["Ti", 0.2628, 0.76, 0.7355], ["Al", 0.2375, 0.1259, 0.4643], ["O", 0.043, 0.3655, 0.6174], ["O", 0.5573, 0.5593, 0.7474], ["Al", 0.5252, 0.8413, 0.3722], ["O", 0.1019, 0.7339, 0.3907], ["Ti", 0.0216, 0.4707, 0.7665], ["O", 0.367, 0.6745, 0.7405], ["O", 0.3106, 0.8321, 0.5545], ["O", 0.618, 0.1615, 0.8114], ["O", 0.6377, 0.0605, 0.7164], ["O", 0.9455, 0.2112, 0.5203], ["Ti", 0.8457, 0.441, 0.2917], ["O", 0.321, 0.1576, 0.8042], ["O", 0.9092, 0.063, 0.726], ["Ti", 0.3579, 0.5217, 0.7713], ["Al", 0.101, 0.3719, 0.3543], ["Al", 0.3781, 0.8411, 0.6184], ["Ti", 0.0996, 0.9327, 0.3315], ["Ti", 0.6641, 0.9923, 0.5891], ["O", 0.5745, 0.3822, 0.8249], ["Ti", 0.9191, 0.2908, 0.4618], ["O", 0.6236, 0.7623, 0.4124], ["O", 0.1403, 0.0879, 0.7191], ["Al", 0.728, 0.8039, 0.3533], ["Al", 0.1828, 0.8347, 0.513], ["O", 0.5027, 0.9497, 0.418], ["O", 0.1804, 0.3178, 0.2276], ["Ti", 0.3624, 0.4038, 0.3871], ["Ti", 0.3222, 0.2603, 0.5801], ["O", 0.7936, 0.2603, 0.2838], ["O", 0.9962, 0.2574, 0.404], ["O", 0.3631, 0.9178, 0.7712], ["Al", 0.4175, 0.7989, 0.512], ["O", 0.2908, 0.8376, 0.6732], ["O", 0.2965, 0.6295, 0.266], ["O", 0.3033, 0.6412, 0.6195], ["O", 0.4833, 0.5586, 0.2526], ["Al", 0.6101, 0.5534, 0.8117], ["O", 0.9409, 0.2942, 0.7315], ["Ti", 0.9475, 0.5974, 0.4246], ["Al", 0.644, 0.048, 0.4585], ["O", 0.262, 0.9996, 0.37], ["Al", 0.199, 0.5456, 0.451], ["Al", 0.2955, 0.4665, 0.2587], ["O", 0.0698, 0.1497, 0.812], ["O", 0.7331, 0.3341, 0.9048], ["N", 0.5654, 0.8936, 0.235], ["O", 0.9665, 0.8073, 0.7491], ["O", 0.8245, 0.989, 0.5655], ["O", 0.0051, 0.5622, 0.2506], ["O", 0.2166, 0.4396, 0.4927], ["O", 0.0568, 0.0514, 0.4753], ["Al", 0.9092, 0.7428, 0.527], ["O", 0.8054, 0.8044, 0.4991], ["Al", 0.381, 0.4625, 0.5076], ["O", 0.2654, 0.9751, 0.4681], ["Ti", 0.6478, 0.6496, 0.4628], ["O", 0.7904, 0.6544, 0.8243], ["O", 0.1452, 0.0642, 0.2861], ["Ti", 0.8929, 0.0724, 0.3717], ["Al", 0.9155, 0.6737, 0.6323], ["Al", 0.1282, 0.2101, 0.2793], ["O", 0.5841, 0.961, 0.5168], ["O", 0.0738, 0.8774, 0.5528], ["O", 0.7343, 0.23, 0.4593], ["O", 0.3499, 0.4377, 0.5779], ["Al", 0.1644, 0.0799, 0.8442], ["O", 0.0571, 0.4924, 0.3285], ["O", 0.2228, 0.1544, 0.9015], ["Ti", 0.8912, 0.0069, 0.4979], ["N", 0.4609, 0.1843, 0.7099], ["O", 0.034, 0.6275, 0.6102], ["O", 0.5233, 0.4315, 0.3475], ["O", 0.7848, 0.5791, 0.6761], ["O", 0.8004, 0.0359, 0.4454], ["Al", 0.7, 0.5257, 0.372], ["Ti", 0.6599, 0.6342, 0.6892], ["O", 0.7115, 0.9759, 0.3533], ["N", 0.7599, 0.5926, 0.4344], ["N", 0.0064, 0.4808, 0.4492], ["Ti", 0.7037, 0.334, 0.838], ["Ti", 0.5181, 0.0822, 0.7545], ["O", 0.1029, 0.673, 0.7844], ["Ti", 0.1176, 0.5433, 0.6378], ["O", 0.343, 0.79, 0.3523], ["O", 0.2733, 0.2318, 0.41], ["H", 0.9926, 0.6155, 0.2243], ["H", 0.529, 0.9168, 0.2041], ["H", 0.8618, 0.229, 0.2895], ["H", 0.6483, 0.9822, 0.2483], ["H", 0.2077, 0.0974, 0.9305], ["H", 0.4091, 0.5476, 0.8657], ["H", 0.6642, 0.3194, 0.9298], ["H", 0.4061, 0.2351, 0.82]]}, "definitions": "The barrier for holes is the channel's valence edge less the insulator's, and that for electrons is the insulator's conduction edge less the channel's. By our own rule, the glass's valence edge passes over one filled level for every 20 anions, which in oxides usually puts it 0.2 to 0.7 eV under the highest, and with nitrogen can put it further. Its conduction edge passes over up to as many empty levels that are spread over fewer than ten atoms.", "run_times": ["r²SCAN and HSE06 on the channel in our DFT code, 2 runs (3 to 12 atoms): 8 to 30 s each on 16 vCPUs (AMD EPYC, Intel Xeon).", "melt, quench and vibrations of the glass with PET-MAD, 6 runs (112 atoms): 2,227 to 2,305 s each on 4 vCPUs (AMD EPYC).", "r²SCAN relaxation of the glass in our DFT code, 6 runs (112 atoms): 220 to 938 s each on 16 vCPUs (AMD EPYC).", "levels of the glass in our DFT code, once with HSE06 and twice with dielectric-dependent PBE0, 6 runs (112 atoms): 280 to 652 s each on 16 vCPUs (AMD EPYC).", "melt and quench of the film with PET-MAD, 16 runs (140 atoms): 2,239 to 4,542 s each on 4 vCPUs (AMD EPYC).", "relaxation of the sheet on the film with PET-MAD and D3, 16 runs (176 atoms): 409 to 1,082 s each on 4 vCPUs (AMD EPYC).", "r²SCAN+rVV10 relaxation of the stack in our DFT code, 16 runs (176 atoms): 71 to 265 s each on 16 vCPUs (AMD EPYC, Intel Xeon)."]}